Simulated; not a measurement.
{"material": "amorphous Sc₀.₈B₀.₂O₁.₅ on InGaAs₂", "family": "amorphous insulators on silicon, germanium and other cubic channels", "design": {"channel": "InGaAs2", "host": "Sc", "guest": "B", "share": 0.2, "nitrogen": 0}, "what": "one cell of amorphous Sc₀.₈B₀.₂O₁.₅", "formula": "Sc35B9O66", "method": "Quenched from the melt with the learned potential PET-MAD, which also gave the vibrations, and relaxed with its cell in r²SCAN (our DFT code). The gap with vibrations is from one snapshot, so its difference from the gap at rest is noisy. A gap is at Γ. It passes over one filled level for every 20 anions, and up to as many empty ones that are spread over fewer than ten atoms. The number of empty levels that are passed over is 0 in r²SCAN, 0 in HSE06, and in dielectric-dependent PBE0 0 at rest and 1 in the snapshot. So those four gaps may not all end on the same level. With no empty level passed over in each, and the same filled ones, the gaps would be 4.44, 5.69, 6.57 and 6.15 eV. Our DFT code is version 0.2.0, and VASP is version 6.6.1, in our patched build r10. PET-MAD gives forces in two ways, as the gradient of its energy and by a quicker direct prediction, which needn't agree with it. This cell was quenched with the gradient, and the glasses in the method's own check against measurements with the direct forces. The optical permittivity is from r²SCAN in VASP.", "check_against_measurements": {"summary": "This method failed its check, against internal photoemission from one group on 12 channels and photoemission from seven groups on silicon. Between channels, a change in the insulator's conduction edge over the channel's valence edge was 0.68 eV off (root mean square), where 0.5 was allowed and predicting no change gives 0.70. A change of insulator was 0.69 eV off for electrons, against 0.64, and 0.87 for holes, against 0.92. Without silica, both were about twice as far off as predicting no change. Against internal photoemission, the conduction edges of insulators other than silica lay 0.5 eV too low on silicon, on average, and 0.5 eV too high on germanium. Barriers for holes were 0.7 eV too high on average, and Al₂O₃'s and HfO₂'s on silicon 0.9 to 2.3 eV too high. Nine of the alloy channels weren't compared, SiGe among them. The channel's gap, which the barrier for electrons subtracts, is unchecked, as are the density, the permittivity and the bonds.", "properties": {}}, "caveats": ["By our own rule, a cell is partly crystallised if its cations' strongest Bragg peak is over half a perfect crystal's. Glassy ones have 0.15 to 0.4 of it, and some lie between.", "The hybrid's gaps of these glasses can miss those of real films by about 2 eV either way. Silica's is 9.9 eV against a measured 8.9 (Afanas'ev and Stesmans, 2000)."], "quench_ps": 14.4, "partly_crystallised": false, "density_g_cm3": 3.397, "optical_permittivity_zz": 3.83, "gap_ev": {"r2scan": 4.436, "hse06": 5.686, "dielectric_dependent_pbe0": 6.573, "dielectric_dependent_pbe0_with_vibrations": 6.376}, "cations": {"B": {"anions_around": 3.0, "median_bond_angstrom": 1.371}, "Sc": {"anions_around": 5.914, "median_bond_angstrom": 2.101}}, "largest_force_left_ev_angstrom": 0.043, "structure_from_learned_potential": {"lattice_angstrom": [[11.002, 0.0, 0.0], [0.0, 11.002, 0.0], [0.0, 0.0, 11.002]], "sites_fractional": [["B", 0.6904, 0.0341, 0.0474], ["O", 0.8098, 0.4954, 0.4174], ["O", 0.1297, 0.1014, 0.3519], ["Sc", 0.7374, 0.7246, 0.9545], ["O", 0.3575, 0.4738, 0.176], ["Sc", 0.4207, 0.7817, 0.9289], ["O", 0.1635, 0.565, 0.8669], ["O", 0.9598, 0.098, 0.5681], ["Sc", 0.6701, 0.5929, 0.344], ["O", 0.0934, 0.6433, 0.0947], ["O", 0.4858, 0.1606, 0.9596], ["O", 0.7843, 0.7321, 0.3197], ["O", 0.0906, 0.7284, 0.662], ["Sc", 0.2032, 0.4695, 0.4315], ["O", 0.0099, 0.3641, 0.7366], ["Sc", 0.5876, 0.6555, 0.692], ["Sc", 0.7334, 0.4283, 0.0779], ["Sc", 0.079, 0.7239, 0.4598], ["Sc", 0.8205, 0.1453, 0.2453], ["O", 0.6148, 0.0356, 0.1448], ["Sc", 0.8967, 0.7307, 0.6958], ["O", 0.3883, 0.9439, 0.019], ["O", 0.9779, 0.1369, 0.9241], ["Sc", 0.2461, 0.5006, 0.029], ["O", 0.061, 0.7973, 0.2888], ["Sc", 0.4543, 0.368, 0.2824], ["O", 0.5137, 0.0604, 0.7677], ["Sc", 0.0061, 0.1621, 0.738], ["O", 0.8347, 0.8759, 0.823], ["Sc", 0.1794, 0.7963, 0.1504], ["O", 0.1169, 0.3208, 0.3521], ["O", 0.8102, 0.0079, 0.0728], ["Sc", 0.4977, 0.5887, 0.1173], ["Sc", 0.4783, 0.4359, 0.8486], ["Sc", 0.9479, 0.6658, 0.217], ["O", 0.2889, 0.0405, 0.6086], ["B", 0.0893, 0.2087, 0.3041], ["B", 0.485, 0.1633, 0.4133], ["O", 0.8541, 0.5481, 0.6256], ["O", 0.0833, 0.9836, 0.79], ["O", 0.6232, 0.4897, 0.7499], ["O", 0.6573, 0.0386, 0.9238], ["B", 0.115, 0.3614, 0.6709], ["O", 0.8591, 0.7718, 0.0865], ["O", 0.7912, 0.2592, 0.115], ["Sc", 0.7469, 0.8684, 0.1984], ["B", 0.8007, 0.4774, 0.5392], ["O", 0.5849, 0.7835, 0.834], ["O", 0.5897, 0.3485, 0.9686], ["O", 0.6061, 0.4657, 0.2267], ["B", 0.5132, 0.9254, 0.4403], ["B", 0.5304, 0.2592, 0.0266], ["O", 0.3379, 0.9482, 0.2601], ["Sc", 0.8206, 0.4022, 0.759], ["O", 0.6005, 0.8973, 0.3557], ["O", 0.4431, 0.8407, 0.494], ["Sc", 0.9625, 0.2759, 0.0331], ["O", 0.4411, 0.3316, 0.6958], ["O", 0.5027, 0.2522, 0.1445], ["O", 0.9282, 0.8268, 0.5212], ["O", 0.1576, 0.8967, 0.4847], ["Sc", 0.405, 0.0876, 0.1442], ["Sc", 0.938, 0.4007, 0.3196], ["O", 0.2614, 0.1686, 0.0682], ["O", 0.5615, 0.2531, 0.4466], ["O", 0.7133, 0.011, 0.579], ["Sc", 0.4693, 0.8312, 0.2109], ["O", 0.163, 0.4625, 0.6131], ["Sc", 0.1868, 0.8992, 0.6724], ["Sc", 0.3415, 0.179, 0.7023], ["O", 0.7379, 0.3741, 0.5788], ["O", 0.7165, 0.776, 0.6322], ["O", 0.0422, 0.5554, 0.3679], ["O", 0.4079, 0.6248, 0.6673], ["O", 0.002, 0.2084, 0.2125], ["Sc", 0.7911, 0.1783, 0.5559], ["O", 0.8784, 0.4987, 0.1763], ["Sc", 0.2301, 0.9886, 0.9299], ["B", 0.5478, 0.0867, 0.8798], ["O", 0.169, 0.251, 0.6574], ["Sc", 0.5442, 0.4028, 0.568], ["O", 0.2879, 0.8386, 0.8187], ["Sc", 0.0018, 0.5453, 0.9535], ["O", 0.3514, 0.7268, 0.1102], ["O", 0.3892, 0.183, 0.3353], ["O", 0.8248, 0.2184, 0.73], ["O", 0.6562, 0.578, 0.0122], ["Sc", 0.7583, 0.8652, 0.4728], ["O", 0.3941, 0.4501, 0.4413], ["O", 0.5933, 0.5812, 0.5121], ["Sc", 0.4202, 0.6521, 0.4708], ["O", 0.4999, 0.6711, 0.2983], ["O", 0.8631, 0.4083, 0.9383], ["O", 0.2574, 0.1605, 0.8601], ["O", 0.0922, 0.4006, 0.0337], ["Sc", 0.0008, 0.9852, 0.4353], ["O", 0.8427, 0.2476, 0.3877], ["O", 0.1058, 0.9137, 0.0354], ["B", 0.2811, 0.2317, 0.9618], ["O", 0.4145, 0.5823, 0.941], ["O", 0.3266, 0.3467, 0.9462], ["Sc", 0.2829, 0.018, 0.4252], ["O", 0.8744, 0.639, 0.8533], ["O", 0.4844, 0.0475, 0.4642], ["O", 0.6052, 0.7902, 0.097], ["Sc", 0.9509, 0.9585, 0.9437], ["O", 0.2425, 0.6451, 0.4714], ["Sc", 0.2244, 0.6132, 0.7093], ["Sc", 0.6782, 0.9324, 0.7409], ["O", 0.8411, 0.9796, 0.3339]]}, "structure_after_r2scan": {"lattice_angstrom": [[10.8, 0.055, 0.096], [0.055, 11.218, 0.015], [0.096, 0.015, 11.003]], "sites_fractional": [["B", 0.6932, 0.0364, 0.0491], ["O", 0.8217, 0.499, 0.4285], ["O", 0.1303, 0.1039, 0.3511], ["Sc", 0.737, 0.7298, 0.9625], ["O", 0.3387, 0.474, 0.1917], ["Sc", 0.4222, 0.7806, 0.929], ["O", 0.1685, 0.5467, 0.852], ["O", 0.9539, 0.104, 0.5658], ["Sc", 0.6857, 0.585, 0.3343], ["O", 0.0965, 0.6386, 0.0792], ["O", 0.4931, 0.1688, 0.9549], ["O", 0.7933, 0.7315, 0.3194], ["O", 0.0936, 0.7285, 0.6607], ["Sc", 0.2031, 0.471, 0.4183], ["O", 0.0009, 0.3621, 0.7319], ["Sc", 0.5991, 0.647, 0.6918], ["Sc", 0.727, 0.4312, 0.0792], ["Sc", 0.0841, 0.7284, 0.4539], ["Sc", 0.8148, 0.1469, 0.2446], ["O", 0.6182, 0.053, 0.1478], ["Sc", 0.898, 0.7349, 0.6977], ["O", 0.3938, 0.9456, 0.0147], ["O", 0.9771, 0.1388, 0.9193], ["Sc", 0.2371, 0.4953, 0.0323], ["O", 0.07, 0.7892, 0.2803], ["Sc", 0.4471, 0.3633, 0.2849], ["O", 0.5167, 0.0612, 0.7685], ["Sc", 0.0017, 0.1628, 0.7331], ["O", 0.8366, 0.8774, 0.8193], ["Sc", 0.1779, 0.7914, 0.1346], ["O", 0.1156, 0.3194, 0.3506], ["O", 0.8156, 0.0114, 0.073], ["Sc", 0.4848, 0.5815, 0.1268], ["Sc", 0.4637, 0.4383, 0.8493], ["Sc", 0.9523, 0.6607, 0.2133], ["O", 0.289, 0.04, 0.6076], ["B", 0.0885, 0.2091, 0.3027], ["B", 0.4908, 0.1578, 0.4307], ["O", 0.838, 0.553, 0.639], ["O", 0.0851, 0.986, 0.7846], ["O", 0.6192, 0.4829, 0.7569], ["O", 0.6584, 0.0339, 0.9263], ["B", 0.1079, 0.3588, 0.6631], ["O", 0.8694, 0.7741, 0.086], ["O", 0.7889, 0.265, 0.1169], ["Sc", 0.7627, 0.8707, 0.2003], ["B", 0.7983, 0.4818, 0.5482], ["O", 0.5874, 0.775, 0.8351], ["O", 0.5799, 0.3608, 0.9745], ["O", 0.5974, 0.4568, 0.2322], ["B", 0.5138, 0.9203, 0.438], ["B", 0.5246, 0.2662, 0.0264], ["O", 0.3544, 0.9577, 0.261], ["Sc", 0.8068, 0.3936, 0.7616], ["O", 0.6059, 0.8931, 0.3545], ["O", 0.4393, 0.8364, 0.4868], ["Sc", 0.9587, 0.2738, 0.0305], ["O", 0.4302, 0.3366, 0.6981], ["O", 0.4894, 0.2548, 0.1429], ["O", 0.9324, 0.8289, 0.5199], ["O", 0.1611, 0.8968, 0.4802], ["Sc", 0.4113, 0.0841, 0.1392], ["Sc", 0.9343, 0.3981, 0.3204], ["O", 0.2602, 0.1611, 0.0642], ["O", 0.5695, 0.237, 0.4795], ["O", 0.7152, 0.0067, 0.5799], ["Sc", 0.4793, 0.8314, 0.2128], ["O", 0.1529, 0.4563, 0.5999], ["Sc", 0.1926, 0.8963, 0.6712], ["Sc", 0.3408, 0.1805, 0.6958], ["O", 0.7377, 0.3765, 0.5805], ["O", 0.7162, 0.7776, 0.6314], ["O", 0.0487, 0.5562, 0.3558], ["O", 0.4141, 0.6181, 0.6675], ["O", 0.0009, 0.2093, 0.2113], ["Sc", 0.777, 0.1797, 0.5559], ["O", 0.8546, 0.506, 0.1948], ["Sc", 0.2357, 0.9937, 0.925], ["B", 0.5525, 0.0889, 0.8795], ["O", 0.1658, 0.2507, 0.6541], ["Sc", 0.5403, 0.4035, 0.5707], ["O", 0.2934, 0.844, 0.8193], ["Sc", 0.0027, 0.5404, 0.9348], ["O", 0.3586, 0.7323, 0.1141], ["O", 0.3959, 0.1888, 0.3554], ["O", 0.8122, 0.2156, 0.7314], ["O", 0.6523, 0.5901, 0.0335], ["Sc", 0.7595, 0.8634, 0.473], ["O", 0.3996, 0.4489, 0.4441], ["O", 0.6011, 0.5783, 0.5093], ["Sc", 0.4285, 0.6492, 0.4688], ["O", 0.5107, 0.6696, 0.2951], ["O", 0.8582, 0.4115, 0.9384], ["O", 0.2603, 0.164, 0.8564], ["O", 0.0812, 0.403, 0.0385], ["Sc", 0.0005, 0.9906, 0.4395], ["O", 0.8333, 0.2494, 0.3853], ["O", 0.1082, 0.9161, 0.0284], ["B", 0.28, 0.2288, 0.9616], ["O", 0.4054, 0.579, 0.951], ["O", 0.3216, 0.3434, 0.9535], ["Sc", 0.2858, 0.0201, 0.4234], ["O", 0.8749, 0.6466, 0.8564], ["O", 0.489, 0.0389, 0.4659], ["O", 0.6197, 0.8165, 0.0957], ["Sc", 0.9531, 0.9616, 0.9373], ["O", 0.2451, 0.6392, 0.4782], ["Sc", 0.2235, 0.6015, 0.691], ["Sc", 0.6757, 0.9295, 0.7406], ["O", 0.8451, 0.9836, 0.3339]]}, "run_times": ["r²SCAN and HSE06 on the channel's crystal in our DFT code (8 atoms): 279 s on 16 vCPUs (AMD EPYC).", "melt and quench of the insulator on the channel with PET-MAD, 10 runs (250 atoms): 962 to 1,588 s each on 16 vCPUs (AMD EPYC).", "r²SCAN relaxation of the stack in our DFT code, 10 runs (250 atoms): 298 to 960 s each on 16 vCPUs (AMD EPYC, Intel Xeon).", "melt, quench and vibrations of the glass with PET-MAD, on its energy's gradient, 6 runs (110 atoms): 3,380 to 3,686 s each on 4 vCPUs (AMD EPYC).", "r²SCAN relaxation of the glass in our DFT code, 6 runs (110 atoms): 105 to 406 s each on 16 vCPUs (AMD EPYC, Intel Xeon).", "levels of the glass in our DFT code, once with HSE06 and twice with dielectric-dependent PBE0, 6 runs (110 atoms): 232 to 527 s each on 16 vCPUs (AMD EPYC, Intel Xeon)."]}